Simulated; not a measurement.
{"step": "Ir(C2H4)2(Cp)* + H* → Ir(C2H4)2* + CpH*", "covered_by": "H*, 10 in the cell, or 5.5 a nm²", "abbreviations": {"CpH": "cyclopentadiene, C5H6", "Cp": "cyclopentadienyl, C5H5"}, "face": "Ir(211)", "about": "Part of a network of reactions for the thermal atomic layer deposition of Ir on itself. The slab was cut from the crystal at rev-vdW-DF2's lattice (a = 3.859 Å), and is 8.5 Å thick, with its lowest 50% of atoms held. It has (111) terraces three atoms wide, between (100) steps. In rev-vdW-DF2's tests of this slab with Cl, CO and an adatom, a finer k-mesh than the energies' moved an energy of adsorption by up to 0.008 eV (0.4%), a wider cell (where the site was the same) by 0.009 eV (0.5%), and more held layers by 0.02 eV (1.2%), where the percentages are of those energies' mean size.", "method": "Plane-wave PAW DFT in our DFT code. rev-vdW-DF2 made the structures and vibrations, from starts that learned potentials proposed, and r²SCAN+rVV10, optB88-vdW and RPBE are single points on those structures. optB88-vdW is close kin to rev-vdW-DF2, so their agreement shows little. RPBE has no dispersion, so it binds large fragments too weakly, to the slab and to each other. A star marks what is adsorbed. Energies are electronic, with no zero-point energy unless they say so. PET-MAD ran with D3 dispersion. The slab is Ir120, with its lowest 60 atoms held, in a cell of 1.82 nm² by 25 Å, with a dipole correction. Its k-mesh is 2×2 shifted for structures and 2×2 shifted for energies, which are extrapolated from a Gaussian smearing of 0.2 eV. Each energy had a search for lower electronic states. rev-vdW-DF2's also tested for a magnet, and the other methods have spin only where it found one. In a bond or a structure the slab's atoms are marked (s) and the layer's (l), and z is from the slab's highest atom under the layer alone. Atoms count as bonded within 1.22 times the sum of their covalent radii plus 0.1 Å, and hollows of different stacking aren't told apart. Wavenumbers are with the slab held still, so by the reduced mass the stretch of a bond to one of its atoms is too low, by up to about half where that atom is much the lighter. The layer is held still too, so the stretch of a heavy atom's bond to one of its light atoms can be several times too low. The layer's copies are spectators, and whatever the equation names is added to them. Every structure has that same count, which stay whole on the slab but are arranged anew, and its energy is taken against the layer alone, as its own search arranged it, which needn't be the lowest way. What is added can squeeze the spectators into the rest of a small cell, which can cost more than on a wide face at this coverage. Only a metal atom that is added, bare or in a complex, may bond to spectators, and not if one of its ligands is their like. Any other bond to one counts as another species, and so as another step. Whether such a layer would form, or last at a process's temperature, isn't tested here. Each reactant and product is at its lowest found, in a cell of its own with the whole layer. But Ir(C2H4)2(Cp)* was sought by landing the free molecule, so a lower form may lie behind a barrier. A path may pass through such a form, and the values still count from the given one.", "the_layer_alone_in_rev-vdW-DF2": {"copies_by_their_bonds": {"H to 2 Ir": 10}}, "search": "The learned potential PET-MAD began 32 scans, tried tops in 32 further arrangements of the spectators, and refined the lowest. Another search began from a low pose of Ir(C2H4)2(Cp)* that DFT had relaxed. DFT tried only the lowest few paths, and a lower one may exist. Moves between sites, of the spectators too, are taken to be faster than the step.", "known_errors": ["Against 15 barriers of small molecules on Ru, Rh, Ir and NiAl, derived from measurements (three are those of functionals that match molecular beams, one of them RPBE), the mean absolute error was 0.41 eV (46% of the mean size) in rev-vdW-DF2, 0.50 (55%) in r²SCAN+rVV10, 0.35 (39%) in optB88-vdW and 0.16 (18%) in RPBE. On average rev-vdW-DF2 put the 7 from the gas 0.56 eV (77%) too low, the 5 splittings on the surface 0.29 eV (31%) too low and the 3 recombinations 0.28 eV (22%) too high. In rev-vdW-DF2, 29 differences between them of over 0.2 eV (0.87 on average) were 58% off, and 86% had the right sign. So rev-vdW-DF2 missed our pass mark (0.2 eV and 25%, with differences under 50% off and 85% right in sign). RPBE met it. Trends between faces are barely tested. No measured case had a halogen, a precursor or a large ligand, or was on Mo or a silicide.", "In all 26 whole reactions that were checked against tabulated enthalpies (of metal halides, carbonyls and RuO₄), all four methods put the way from the gaseous precursor to the film too far uphill, by a mean 1.6 to 1.9 eV a molecule (47% to 57% of the mean size). Their spread doesn't show this error, and how it's shared among the steps is unknown.", "That check is of clean faces. Among spectators only two values were checked, water's binding among O on Ru and CO's barrier to burning among O on Rh (with 0.44 of a layer, against the measured 0.5), and the mean absolute error was 0.18 eV (20% of the mean size) in rev-vdW-DF2, 0.33 (37%) in r²SCAN+rVV10, 0.18 (21%) in optB88-vdW and 0.27 (30%) in RPBE. These are too few for a pass.", "A lower arrangement may exist. A fragment that is no step's reactant has seldom had such a start.", "It found one for 1 of the 2 that had none.", "In 14 random cases with no spin in the narrower cells, VASP's r²SCAN+rVV10 gave the saddles' heights over their two ends within 0.008 eV of this program's on average (1.0% of their mean size), and 0.04 eV at worst."], "outcome": "The top is a saddle that was converged on DFT's forces, with a negative curvature along its mode. DFT relaxations from its two sides gave the structures before and after it. Those could stop at 0.05 eV/Å, so either may be a shelf and no true minimum. The Ir–C distance is already 2.72 Å in the minimum before this saddle, which is past what counts as a bond. ", "top_above_the_reactants_eV": {"covered": {"rev-vdW-DF2": 0.66, "r²SCAN+rVV10": 0.76, "optB88-vdW": 0.63, "RPBE": 0.5, "range": "0.26 eV, 41% of their mean size (0.13 eV without RPBE)"}}, "rates": {"about": "By transition-state theory, at kT/h over the highest in free energy of the top and the two sides, with no tunnelling, diffusion or count of equivalent paths. Where two fragments meet, a constant is per site, and is to be multiplied by both coverages. The adsorbate's atoms vibrate harmonically on a rigid slab, with imaginary modes and those under 50 cm⁻¹ raised to that, which understates the entropy of what is loosely bound. They leave out the layer's own vibrations and the entropy of its arrangements. The products apart have no energy here, so no rise to them is counted.", "°C": [200, 300, 400], "forward": {"rev-vdW-DF2_zero_point_change_to_the_top_eV": 0.0, "rev-vdW-DF2_prefactor_over_the_top_at_300_°C_per_s": "7.9e+12", "log10_rate_constant_per_s": {"rev-vdW-DF2": [5.8, 7.1, 8.0], "r²SCAN+rVV10": [4.8, 6.2, 7.2], "optB88-vdW": [6.1, 7.3, 8.2], "RPBE": [7.5, 8.5, 9.2], "range": [2.7, 2.3, 2.0], "range_without_RPBE": [1.3, 1.1, 1.0]}}}, "in_rev-vdW-DF2": {"apart": {"Ir(C2H4)2(Cp)*": "Ir to 5 Ir; C to 1 Ir (×6)", "H*": "H to 2 Ir"}, "along_the_path": {"before": {"eV_against_the_top_on_the_structures_mesh": -0.75, "parting_Ir1–C16_Å": 2.72, "forming_C20–H24_Å": 2.58, "bonded": "Ir to 5 Ir; C to 1 Ir (×7); H to 2 Ir"}, "top": {"eV_against_the_top_on_the_structures_mesh": 0.0, "parting_Ir1–C16_Å": 2.8, "forming_C20–H24_Å": 1.43, "bonded": "Ir to 5 Ir; C to 1 Ir (×7); H to 1 Ir"}, "after": {"eV_against_the_top_on_the_structures_mesh": -0.15, "parting_Ir1–C16_Å": 2.88, "forming_C20–H24_Å": 1.1, "bonded": "Ir to 5 Ir; C to 1 Ir (×6)"}}, "at_the_top": {"bonds_to_the_slab_Å": {"Ir1–Ir(s)": [2.63, 2.65, 2.67, 2.73, 2.74], "C2–Ir(s)": [2.12], "C11–Ir(s)": [2.12], "C14–Ir(s)": [2.15], "C16–Ir(s)": [2.18], "C18–Ir(s)": [2.13], "C20–Ir(s)": [2.29], "C22–Ir(s)": [2.2], "H24–Ir(s)": [1.71]}, "own_bonds_Å": {"Ir1–C5": 2.12, "C2–C5": 1.49, "Ir1–C8": 2.12, "C8–C11": 1.49, "C14–C16": 1.49, "C16–C18": 1.5, "C18–C20": 1.47, "C14–C22": 1.44, "C20–C22": 1.49}, "bader_charge_e": -0.2, "bader_charges_e": {"Ir1": 0.25, "C2": -0.12, "C5": -0.11, "C8": -0.11, "C11": -0.13, "C14": -0.08, "C16": -0.09, "C18": -0.09, "C20": -0.06, "C22": -0.07}, "work_function_eV": {"the_layer_alone": 5.71, "with_it": 4.55}, "wavenumbers_cm-1": "640i 44 77 100 106 118 124 153 179 197 200 212 273 364 424 429 453 457 512 516 574 601 606 615 691 739 742 743 754 832 854 896 898 906 917 943 950 980 987 1000 1006 1012 1019 1048 1062 1088 1130 1166 1172 1201 1234 1259 1319 1345 1357 1370 1382 1403 1814 2792 2799 2850 2905 2907 2955 2958 2974 2979 3020 3082 3085 3101", "to_the_nearest_spectators_Å": ["C22–H(l) 2.54", "C22–H(l) 2.59", "H10–H(l) 2.67"]}}, "notes": ["Some of the clean face's values are from a cell of another width.", "The clean face's top is no saddle."], "doubts": ["Some of these results are doubtful; see the notes after them."], "notes_on_the_results": {"doubts": ["Ir(C2H4)2(Cp)* has a ring that lies on the surface, and holds its Ir by only one carbon, so it's well on the way to splitting.", "Ir(C2H4)2(Cp)* on the clean face has a ring that lies on the slab, and holds its Ir by only one carbon, so it's well on the way to splitting.", "In rev-vdW-DF2 1 of 5 starts of Ir(C2H4)2(Cp)* on the clean face didn't stay as they were. The lowest of those became Ir(CH2CH)(C2H4)(Cp)* + H*, 0.21 eV above the given state, which may be short-lived.", "On PET-MAD 14 of 112 starts of Ir(C2H4)2(Cp)* on the clean face broke up, so it may split as it lands. Its state is only the lowest that stayed whole."]}, "run_times": ["a search for a fragment's layers with the learned potential PET-MAD (163 atoms): 3,599 s on 16 vCPUs (AMD EPYC).", "anneals by molecular dynamics, and relaxations with a learned potential, and not DFT (130 atoms): 64 s on one shared H100.", "relaxations with a learned potential, and not DFT (130 atoms): 1 s on one shared H100.", "rev-vdW-DF2 relaxation of a slab in our DFT code, 4 runs (130 atoms): 131 to 173 s each on 16 vCPUs (AMD EPYC).", "rev-vdW-DF2 single point on a slab in our DFT code, with a search for lower electronic states, 4 runs (130 to 154 atoms): 121 to 719 s each on 16 vCPUs (AMD EPYC, Intel Xeon).", "a search for a fragment's poses with the learned potential PET-MAD (143 atoms): 3,011 s on 16 vCPUs (Intel Xeon).", "a search for a step's saddles with the learned potential PET-MAD, 3 runs (144 to 154 atoms): 3,400 to 6,894 s each on 16 vCPUs (AMD EPYC, Intel Xeon).", "a search for a fragment's poses among spectators with the learned potential PET-MAD (153 atoms): 1,939 s on 16 vCPUs (Intel Xeon).", "rev-vdW-DF2 search for a saddle and its ends in our DFT code, with the learned potential PET-MAD choosing the steps, 3 runs (154 atoms): 461 to 13,137 s each on 16 vCPUs (AMD EPYC, Intel Xeon).", "r²SCAN+rVV10 single point on a slab in our DFT code, with a search for lower electronic states, 2 runs (130 to 154 atoms): 549 to 885 s each on 16 vCPUs (Intel Xeon).", "optB88-vdW single point on a slab in our DFT code, with a search for lower electronic states, 2 runs (130 to 154 atoms): 171 to 329 s each on 16 vCPUs (Intel Xeon).", "RPBE single point on a slab in our DFT code, with a search for lower electronic states, 2 runs (130 to 154 atoms): 70 to 333 s each on 16 vCPUs (AMD EPYC, Intel Xeon).", "rev-vdW-DF2 force constants of an adsorbate by finite differences in our DFT code, 4 runs (154 atoms): 1,989 to 2,799 s each on 16 vCPUs (Intel Xeon)."]}